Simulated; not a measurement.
{"formula": "Sr6Os2ON6", "space_group": "R-3", "property": "Bader charges", "method": {"name": "r²SCAN, with Bader's analysis of the density", "program": "our DFT code", "known_error": "In our tests on over 100 crystals, our DFT code's and VASP's mean charges of an element differed by 0.01 e in the median, and by about 0.3 e at most, in perchlorates, where our DFT code's match a calculation with all the electrons."}, "notes": ["A Bader charge is not an oxidation state: in a salt it's usually smaller, and in an alloy it also counts how the atoms share the space.", "Our own script averages the atoms' charges, and gives any maximum of the density on a bond between two like atoms of a non-metal or metalloid to those atoms.", "Electrons between the atoms, as in an electride, count as an atom's unless the density has a maximum there.", "The values leave out spin–orbit coupling.", "The remaining notes are on the crystal's structure and ground state.", "The magnetic orders were compared without spin–orbit coupling, which is strong on Os, and can change which is lowest.", "r²SCAN can give a metal moments that are too large, or that the real one lacks, and can choose the wrong order."], "caution": "The crystal's structure or ground state is in some doubt; see the notes after the results.", "structure": {"cell": {"a": 7.672, "c": 16.29}, "sites": [["Sr", "18f", 0.0185, 0.4314, 0.7475], ["Os", "6c", 0, 0, 0.2493], ["O", "3a", 0, 0, 0], ["N", "18f", 0.0118, 0.2438, 0.2482]], "relaxed_in": "r²SCAN", "starting_structure": "a calculated one, made by putting other elements into a structure from the Materials Project or the Crystallography Open Database and relaxing it with the learned potential PET-OMat"}, "values": {"mean_charges_e": {"Sr": 1.47, "Os": 0.86, "O": -1.5, "N": -1.47}, "mean_basin_volumes_Å3": {"Sr": 18.3, "Os": 22.5, "O": 15.4, "N": 16.9}, "electrons_outside_the_atoms_per_formula_unit": 0.21}, "ground_state": {"method": "r²SCAN", "program": "our DFT code", "energy_above_hull_meV_per_atom": 0, "magnetic_order": "antiferromagnetic", "kind_of_order_is_decided_in_this_method": false}, "notes_on_the_results": {"notes": ["The density has maxima away from the nuclei, whose 0.21 electrons per formula unit belong to no atom.", "The remaining notes are on the crystal's structure and ground state.", "The magnetic order is undecided, since the lowest states are too close to rank with confidence.", "The ground state's Fermi level lies about 0.2 eV below a gap of about 0.4 eV, with 2 holes between them for every 30 atoms.", "Spin–orbit coupling takes the ground state's density of states at the Fermi level from 0.30 to 0.17 per eV per atom."]}, "run_times": {"this_property": ["Our DFT code, r²SCAN single point with Bader charges (30 atoms, 196 k-points, spin-polarised): 75 s on 16 vCPUs (Intel Xeon)."]}}